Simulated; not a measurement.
{"formula": "MgZn4Co6O16", "space_group": "Cm", "property": "orbital make-up of the electronic states", "method": {"name": "r²SCAN+U (U = 2.3 eV on Co), with Löwdin's projections of the states", "program": "our DFT code", "known_error": "In our tests on eleven compounds of Cr to Ni, VASP's U, which acts on other orbitals than our DFT code's, gave the d states 1 to 9 points more of the valence edge, in one made the lowest empty state another band's, and moved the d states' centre up by up to 0.4 eV and the anion's p down by up to 0.6 in the five where those were compared, while another choice of orbitals often changes a share by 10 to 60% of itself."}, "notes": ["Our DFT code projects the states on free atoms' orbitals, made orthogonal by Löwdin's method, and our own script averages over energy, so counts and shares are approximate.", "A shell's centre is the mean energy of the middle 80% of its filled states, over all its element's atoms, and its marks are the means around their 10% and 90% points. Its count includes its share of the bonds, so a formally empty shell has one too.", "What a shell has below the lowest energy that is counted, as in the 2s bands of N, O and F, is left out, so its count can be short.", "In our tests against measurement (in arXiv:1505.05245 and arXiv:2007.11150), r²SCAN put the d states of Zn and Cd 1.6 to 3.2 eV too high.", "Energies are from the valence-band top, and states are counted down to −12 eV, or −17 for Zn 3d. A shell may have gaps between its marks, so its centre is a mean and needn't be a level. Weight in a distant band can pull a mark far out, and the centre too.", "The U lowers the filled states of the shell that it acts on and raises the empty ones, so these figures depend on its size.", "The shares of the highest filled and the lowest empty state are means over any states that are degenerate with them. Those within 0.3 eV can differ, since a flatter band nearby can outweigh that state.", "The rest of the states lies in shells that aren't named, such as most elements' outer s, or in no orbital, as between the atoms. Most metals' empty p shells aren't projected on, so their neighbours' counts and shares take in part of that weight.", "The remaining notes are on the crystal's structure and ground state.", "In our tests on oxides, the gap in r²SCAN with a U missed measured ones by 0.5 eV on average, and was about as often too wide as too narrow.", "r²SCAN+U can choose the wrong magnetic order, or give one to a crystal that really has none.", "With a U, an order of the d orbitals can distort a crystal far more than it really does."], "caution": "The crystal's structure or ground state is in some doubt; see the notes after the results.", "structure": {"cell": {"a": 9.867, "b": 5.674, "c": 9.428, "beta": 90.08}, "sites": [["Mg", "2a", 0, 0, 0], ["Zn", "2a", 0.3302, 0, 0.0085], ["Zn", "2a", 0.3362, 0, 0.3897], ["Zn", "2a", 0.6631, 0, 0.4944], ["Zn", "2a", 0.6645, 0, 0.9016], ["Co", "2a", 0.1632, 0, 0.7072], ["Co", "2a", 0.8323, 0, 0.2251], ["Co", "4b", 0.0835, 0.2505, 0.2247], ["Co", "4b", 0.4143, 0.2514, 0.707], ["O", "2a", 0.1582, 0, 0.1108], ["O", "2a", 0.3303, 0, 0.6053], ["O", "2a", 0.4794, 0, 0.8256], ["O", "2a", 0.5197, 0, 0.3394], ["O", "2a", 0.6648, 0, 0.1123], ["O", "2a", 0.8399, 0, 0.611], ["O", "2a", 0.9972, 0, 0.8051], ["O", "2a", 0.9996, 0, 0.3245], ["O", "4b", 0.076, 0.2364, 0.6124], ["O", "4b", 0.2429, 0.2774, 0.3349], ["O", "4b", 0.2566, 0.2242, 0.8234], ["O", "4b", 0.4176, 0.2645, 0.115]], "relaxed_in": "r²SCAN+U (U = 2.3 eV on Co)", "starting_structure": "a calculated one from the Alexandria database"}, "values": {"filled_shells": {"Zn 3d": {"electrons_per_atom": 9.9, "centre_eV": -4.85, "lower_mark_eV": -6.2, "upper_mark_eV": -2.7}, "Co 3d": {"electrons_per_atom": 7.0, "centre_eV": -3.19, "lower_mark_eV": -6.2, "upper_mark_eV": -0.7}, "O 2p": {"electrons_per_atom": 5.0, "centre_eV": -3.62, "lower_mark_eV": -6.4, "upper_mark_eV": -0.9}}, "shares_within_0.3_eV_of_the_valence_band_top_percent": {"O 2p": 51, "Co 3d": 41, "Zn 3d": 5, "the rest": 2}, "shares_within_0.3_eV_of_the_conduction_band_bottom_percent": {"Co 3d": 62, "O 2p": 35, "Zn 3d": 1, "the rest": 2}, "shares_of_the_highest_filled_state_percent": {"O 2p": 54, "Co 3d": 36, "Zn 3d": 8, "the rest": 2}, "shares_of_the_lowest_empty_state_percent": {"Co 3d": 64, "O 2p": 33, "Zn 3d": 1, "the rest": 2}, "other_spins_edge_below_the_valence_band_top_eV": 0.01, "other_spins_edge_above_the_conduction_band_bottom_eV": 0.9, "top_and_bottom_have_opposite_spins": false}, "ground_state": {"method": "r²SCAN+U", "program": "our DFT code", "energy_above_hull_meV_per_atom": 141, "magnetic_order": "ferromagnetic", "kind_of_order_is_decided_in_this_method": false}, "notes_on_the_results": {"notes": ["The remaining notes are on the crystal's structure and ground state.", "The crystal's structure is within 0.1 Å of space group P3m1.", "The crystal's relaxation began in space group P3m1 with 27 atoms in the primitive cell, and didn't keep that symmetry.", "The magnetic order is undecided, since the lowest states are too close to rank with confidence.", "The electrons with a U may settle in several states, and this is the lowest that a search found in this cell."]}, "run_times": {"this_property": ["Our DFT code, r²SCAN+U single point with density of states (27 atoms, 108 k-points, 726-point k-mesh for the density of states, spin-polarised): 5.6 min on 16 vCPUs (AMD EPYC)."]}}